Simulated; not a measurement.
{"subject": "Segregation of W to the coincidence interface of Rh(111) with N-terminated WC-type TaN(0001)", "series": ["Guests at the coincidence interface of Rh(111) with N-terminated WC-type TaN(0001), in which the guest changes", "W at the interfaces of Rh (fcc), in which the other material or the faces that meet changes"], "method": "Plane-wave PAW r²SCAN, at a cutoff of 510 eV, with no spin–orbit coupling, zero-point energy or entropy. The periodic cell has 187 sites and one guest for every 1.00 nm² of the interface, 10.7 Å from its images. Its size is fixed, and its second interface, whose atoms are held, is 12.8 Å away across the Rh. The learned potential PET-MAD proposed forms at the interface from 27 starts. r²SCAN relaxed 7 of those forms, mostly the likeliest to be lowest. The perfect crystal, in a cell of 108 sites, was searched likewise. The starts had the guest both on sites and in holes, and an atom that it replaces goes to the perfect crystal. A guest beside a vacancy wasn't tried, and a large one may lie lower there. Nor was it tried on the sites of the TaN or inside that, where it may lie lower. Relaxations ran to 0.015 eV/Å, looser than the program's default, on 4 k-points with a Gaussian smearing of 0.25 eV. Each energy is a single point on 25 k-points, at a smearing of 0.15 eV, with a search for lower electronic states, extrapolated to no smearing. In those the program solves a few k-points and interpolates to the rest, which isn't its default, and the search's trials take a coarser mesh. The other cells' meshes are about as dense. The other methods are such single points on r²SCAN's lowest structures, scaled to their own volume of Rh: PBEsol (480 eV, lengths × 0.9943) and RPBE (480 eV, lengths × 1.0142). Neighbours are an element's atoms up to 1.25 times as far as its nearest. A segregation energy is a form's energy less that of the guest's lowest form in the perfect crystal, so a negative one means that the interface binds it. Whether the guest would dissolve or precipitate isn't tested.", "known_errors": "In our tests on 6 cases at interfaces, twice the area moved the lowest segregation energy by 0.04 eV on average (8% of the mean size, and at most 0.11 eV), and the change in the work of separation by 0.07 eV on average (8% of the mean size, and at most 0.18 eV). Harder searches on other potentials found a form over 0.05 eV lower, in the bulk or at the interface, in none of 20 random cases, and on the faces in 4 of 20. None of those tests had a compound wire or SiO2. ", "lab_check": "Too few measurements could be compared to pass or fail our segregation energies at interfaces. Against the only one, a loosely measured enthalpy at Al's interface with Al₂O₃, r²SCAN bound the guest too weakly, by 57% of the measured size.", "clean_interface": {"method": "r²SCAN", "surface_cells_of_wire_and_partner": [16, 13], "angle_between_their_shortest_lattice_vectors_deg": 13.9, "wire_strain_percent": 0, "partner_principal_strains_percent": [1.5, 1.5], "wire_thickness_A": 12.8, "partner_thickness_A": 10.0, "wire_atoms_in_a_full_layer": 16, "wire_atoms_added_at_the_interface": 0, "wires_outer_layers": [{"atoms": 16, "spacing_from_the_partners_first_layer_A": 1.81}], "pairs_across_the_interface": {"Rh-N": {"shortest_A": 1.97, "within_2.56_A": {"pairs_per_nm2": 19.0, "mean_A": 2.11}}, "Rh-Ta": {"shortest_A": 2.96, "within_3.74_A": {"pairs_per_nm2": 33.0, "mean_A": 3.38}}}, "work_of_separation_J_m2": 2.57, "work_of_parting_one_layer_within_the_wire_J_m2": 4.37, "found_by": "learned potentials' searches over translations and the number of the wire's atoms, with the lowest forms relaxed in r²SCAN. The orientation and termination were chosen, and the interface was kept sharp."}, "in_the_perfect_crystal": [{"form": "in place of Rh", "r²SCAN": {"site_without_the_guest": {"neighbours": "12 Rh at a mean 2.69 Å", "Voronoi_volume_A3": 13.7}, "guest_to_neighbours_A": {"Rh": [2.67, 2.67, 2.67, 2.67, 2.67, 2.67, 2.67, 2.67, 2.67, 2.67, 2.67, 2.67]}, "guest_Voronoi_volume_A3": 13.5, "largest_move_of_the_host_A": 0.03, "guest_Bader_charge_e": 1.19, "guest_Hirshfeld_moment_muB": 0.0}, "PBEsol": {"guest_Hirshfeld_moment_muB": 0.0}, "RPBE": {"guest_Hirshfeld_moment_muB": 0.0}}], "at_the_interface": [{"form": "in place of Rh, 3.1 Å from the plane", "such_places_per_nm2": 1.0, "r²SCAN": {"site_without_the_guest": {"neighbours": "12 Rh at a mean 2.69 Å", "Voronoi_volume_A3": 13.7}, "guest_to_neighbours_A": {"Rh": [2.64, 2.64, 2.64, 2.66, 2.66, 2.66, 2.68, 2.68, 2.68, 2.7, 2.7, 2.7]}, "guest_Voronoi_volume_A3": 13.4, "largest_move_of_the_host_A": 0.03, "guest_Bader_charge_e": 1.22, "guest_Hirshfeld_moment_muB": 0.0, "segregation_energy_eV": -0.3}, "PBEsol": {"guest_Hirshfeld_moment_muB": 0.0}, "RPBE": {"guest_Hirshfeld_moment_muB": 0.0}}, {"form": "in place of Rh, 3.1 Å from the plane", "such_places_per_nm2": 3.0, "r²SCAN": {"site_without_the_guest": {"neighbours": "12 Rh at a mean 2.69 Å", "Voronoi_volume_A3": 13.7}, "guest_to_neighbours_A": {"Rh": [2.58, 2.64, 2.64, 2.67, 2.67, 2.67, 2.68, 2.68, 2.68, 2.7, 2.7, 2.71]}, "guest_Voronoi_volume_A3": 13.4, "largest_move_of_the_host_A": 0.09, "guest_Bader_charge_e": 1.21, "guest_Hirshfeld_moment_muB": 0.0, "segregation_energy_eV": -0.16}}, {"form": "in place of Rh, 3.1 Å from the plane (the roomiest site)", "such_places_per_nm2": 3.0, "r²SCAN": {"site_without_the_guest": {"neighbours": "12 Rh at a mean 2.69 Å", "Voronoi_volume_A3": 13.8}, "guest_to_neighbours_A": {"Rh": [2.63, 2.63, 2.64, 2.64, 2.66, 2.67, 2.67, 2.69, 2.69, 2.7, 2.71, 2.72]}, "guest_Voronoi_volume_A3": 13.5, "largest_move_of_the_host_A": 0.11, "guest_Bader_charge_e": 1.21, "guest_Hirshfeld_moment_muB": 0.0, "segregation_energy_eV": -0.15}}, {"form": "in place of Rh, 0.9 Å from the plane", "such_places_per_nm2": 3.0, "r²SCAN": {"site_without_the_guest": {"neighbours": "1 N at a mean 2.15 Å and 9 Rh at a mean 2.67 Å", "Voronoi_volume_A3": 13.0}, "guest_off_that_site_A": 0.48, "guest_to_neighbours_A": {"N": [2.05, 2.22, 2.3], "Rh": [2.62, 2.67, 2.69, 2.69, 2.74, 2.79, 2.89, 2.95, 2.95]}, "guest_Voronoi_volume_A3": 12.2, "largest_move_of_the_host_A": 0.22, "guest_Bader_charge_e": 1.56, "guest_Hirshfeld_moment_muB": 0.0, "segregation_energy_eV": -0.11}}, {"form": "in place of Rh, 0.8 Å from the plane", "such_places_per_nm2": 3.0, "r²SCAN": {"site_without_the_guest": {"neighbours": "2 N at a mean 2.23 Å, 9 Rh at a mean 2.71 Å and 2 Ta at a mean 3.34 Å", "Voronoi_volume_A3": 12.9}, "guest_to_neighbours_A": {"N": [2.13, 2.14], "Rh": [2.6, 2.61, 2.66, 2.69, 2.7, 2.72, 2.73, 2.78, 2.81]}, "guest_Voronoi_volume_A3": 12.3, "largest_move_of_the_host_A": 0.11, "guest_Bader_charge_e": 1.48, "guest_Hirshfeld_moment_muB": 0.0, "segregation_energy_eV": -0.09}}, {"form": "in place of Rh, 1.0 Å from the plane (the tightest site)", "such_places_per_nm2": 1.0, "r²SCAN": {"site_without_the_guest": {"neighbours": "1 N at a mean 1.97 Å and 9 Rh at a mean 2.67 Å", "Voronoi_volume_A3": 12.7}, "guest_to_neighbours_A": {"N": [1.96], "Rh": [2.61, 2.61, 2.61, 2.63, 2.63, 2.63, 2.68, 2.68, 2.68]}, "guest_Voronoi_volume_A3": 12.4, "largest_move_of_the_host_A": 0.03, "guest_Bader_charge_e": 1.44, "guest_Hirshfeld_moment_muB": 0.0, "segregation_energy_eV": -0.01}}], "lowest_form": {"segregation_energy_eV": {"r²SCAN": -0.3, "PBEsol": -0.29, "RPBE": -0.27}, "agreement": "The methods agree on the sign. In r²SCAN, PBEsol and RPBE the interface binds the guest. They span 0.03 eV, or 10% of the largest."}, "cohesion": {"method": "The cell is parted between its two materials by 13 Å of vacuum, with a dipole correction, and relaxed. The change in the work of separation is the guest's energy on the faces less that in its lowest form at the interface (Rice and Wang's measure), so a positive one strengthens it and a negative one embrittles it. This is ideal brittle parting, with no plasticity, and it matters only as far as the guest gathers there. r²SCAN relaxed 2 of the potential's forms on the faces. The two materials stay joined at the cell's second interface.", "lab_check": "This sort missed its lab check, of the sign of a guest's effect on adhesion. With the guest in the lowest form that counted on either face, r²SCAN (in some cases r²SCAN+rVV10) had the right sign in 12 of 13 cases where it lowers a measured adhesion, and in 6 of 11 where it raises one (3 of 11 before we found values on oxides' faces unsound, and stopped counting them). With the guest kept on the wire's face those were 9 of 13 and 9 of 11. Most of the measurements are loose, and a bare face can be far more reactive than a real one.", "doubts": ["Some of these results are doubtful; see the notes after them."], "with_the_guest_on_the_face_of_the_wire": {"form": "in place of Rh, 2.1 Å beneath the outermost plane of the face of Rh", "r²SCAN": {"site_without_the_guest": {"neighbours": "12 Rh at a mean 2.68 Å", "Voronoi_volume_A3": 13.5}, "guest_to_neighbours_A": {"Rh": [2.6, 2.6, 2.6, 2.66, 2.66, 2.66, 2.66, 2.66, 2.66, 2.73, 2.73, 2.73]}, "guest_Voronoi_volume_A3": 13.3, "largest_move_of_the_host_A": 0.03, "guest_Bader_charge_e": 1.24, "guest_Hirshfeld_moment_muB": 0.03, "change_in_work_function_eV": -0.04, "segregation_energy_eV": -0.31}, "PBEsol": {"guest_Hirshfeld_moment_muB": 0.0}, "RPBE": {"guest_Hirshfeld_moment_muB": 0.0}, "change_in_work_of_separation_eV_per_guest": {"r²SCAN": -0.01, "PBEsol": 0.0, "RPBE": -0.02}, "at_this_coverage": {"r²SCAN": {"J_m2": 0.0, "percent_of_the_clean_work": -0.1}}, "agreement": "In r²SCAN, PBEsol and RPBE the value is within 0.05 eV of zero."}, "with_the_guest_on_the_face_of_the_other_material": {"form": "added, 0.9 Å beyond the outermost plane of the face of TaN", "r²SCAN": {"guest_to_neighbours_A": {"N": [1.88, 1.88, 1.88]}, "largest_move_of_the_host_A": 0.2, "guest_Bader_charge_e": 1.66, "guest_Hirshfeld_moment_muB": 0.35, "change_in_work_function_eV": -1.11, "segregation_energy_eV": 0.86}, "PBEsol": {"guest_Hirshfeld_moment_muB": 0.0}, "RPBE": {"guest_Hirshfeld_moment_muB": 0.0}, "change_in_work_of_separation_eV_per_guest": {"r²SCAN": 1.17, "PBEsol": 1.08, "RPBE": 1.27}, "at_this_coverage": {"r²SCAN": {"J_m2": 0.19, "percent_of_the_clean_work": 7.3}}, "agreement": "The methods agree on the sign. In r²SCAN, PBEsol and RPBE it raises the work of this parting, which isn't the easiest. They span 0.19 eV, or 15% of the largest."}, "notes_on_the_results": {"doubts": ["In r²SCAN, on the faces, the cell without the guest is magnetic, which may be an artefact.", "In r²SCAN, on the faces, the final single point has forces of up to 0.37 eV/Å, so the form may lie somewhat lower.", "So its faces are metastable, and the value of a guest that disturbs them is unsure by up to about 0.6 eV."]}}, "structure": {"about": "The lowest form at the interface, relaxed in r²SCAN, in Å, from the guest outwards. The interface is normal to z.", "cell": [[10.749, 0.0, 0.0], [-5.375, 9.309, 0.0], [-5.375, 3.103, 22.718]], "atoms": "W 0.00 0.00 0.00; Rh -1.30 -2.29 -0.04; Rh 2.63 0.01 -0.04; Rh -1.33 2.27 -0.04; Rh 0.04 1.56 2.15; Rh -1.37 -0.75 2.15; Rh 1.33 -0.81 2.15; Rh 1.32 2.33 -0.05; Rh -2.68 -0.02 -0.05; Rh 1.35 -2.31 -0.05; Rh 1.33 0.77 -2.22; Rh -1.33 0.76 -2.22; Rh 0.00 -1.54 -2.22; Rh -0.01 3.10 -2.26; Rh 2.69 -1.54 -2.26; Rh -2.68 -1.56 -2.26; Rh 2.68 1.66 2.24; Rh -2.78 1.49 2.24; Rh 0.10 -3.15 2.23; N -1.66 0.49 3.87; N 0.41 -1.68 3.87; N 1.25 1.19 3.87; Rh -1.29 3.83 2.09; Rh 3.96 -0.80 2.09; Rh -2.67 -3.03 2.09; Rh 3.99 2.35 -0.07; Rh 0.04 -4.64 -0.08; Rh -4.03 2.28 -0.07; Rh 4.03 -2.33 -0.09; Rh 2.68 3.09 -2.26; Rh -4.02 0.78 -2.26; Rh 1.34 -3.87 -2.26; Rh 4.03 0.78 -2.26; Rh -2.69 3.10 -2.26; Rh -1.34 -3.88 -2.26; Rh 1.39 3.96 2.10; Rh 2.74 -3.19 2.10; Rh -4.13 -0.78 2.10; Rh 0.00 1.55 -4.46; Rh 1.34 -0.78 -4.46; Rh -1.34 -0.77 -4.46; N -0.85 3.38 3.97; N -2.50 -2.43 3.97; N 3.36 -0.95 3.97; Rh 5.34 -0.01 -0.09; Rh -2.68 -4.62 -0.09; Rh -2.66 4.63 -0.09; Ta -1.24 -1.19 5.09; Ta -0.42 1.67 5.09; Ta 1.65 -0.47 5.09; Rh -2.69 1.55 -4.47; Rh 2.69 1.55 -4.47; Rh 0.00 -3.11 -4.47; Rh -3.97 3.77 2.07; N -3.67 2.66 3.89; Rh 4.02 -3.87 -2.27; N -4.51 -0.28 3.99; N 2.02 4.05 3.99; N 2.50 -3.77 3.99; Rh 5.38 -1.54 -2.27; Rh -4.03 -0.78 -4.45; Rh 1.34 3.88 -4.45; Rh 2.69 -3.10 -4.45; Rh -2.69 -3.10 -4.46; Rh -1.34 3.87 -4.46; Rh 4.02 -0.78 -4.46; Rh -5.50 1.55 2.07; Ta 0.81 -3.33 5.10; Ta -3.29 0.97 5.10; Ta 2.49 2.37 5.10; Rh 5.37 -3.10 2.05; Rh -5.38 3.10 -2.26; Rh 0.00 0.00 -6.63; N -1.65 0.48 6.58; N 0.41 -1.67 6.58; N 1.24 1.19 6.58; Ta -4.11 -1.91 5.12; Ta 3.71 -2.60 5.12; Ta 0.40 4.52 5.12; Ta -2.50 3.83 5.12; Rh 6.72 -2.32 -0.09; Rh 5.38 -4.66 -0.09; Rh -5.37 1.55 -4.44; Rh -4.03 3.88 -4.45; Rh 1.34 2.30 -6.66; Rh 1.32 -2.32 -6.66; Rh -2.67 0.01 -6.66; Rh -1.34 2.35 -6.65; Rh -1.37 -2.34 -6.65; Rh 2.71 -0.02 -6.65; N 5.38 -3.10 4.02; N -2.47 -2.39 6.60; N 3.30 -0.95 6.60; N -0.83 3.33 6.60; Rh 5.38 -3.10 -4.47; N -6.61 1.85 3.89; Ta -5.37 3.10 5.06; N -3.73 2.64 6.58; N -4.53 -0.23 6.61; Ta -6.18 0.25 5.12; Rh -6.66 3.98 2.07; Rh 6.72 -3.89 -2.27; Rh -4.03 2.34 -6.63; Rh 4.04 2.31 -6.63; Rh -0.02 -4.66 -6.63; Rh 4.03 -2.31 -6.67; Ta -1.24 -1.19 8.00; Ta -0.41 1.67 8.00; Ta 1.65 -0.48 8.00; N -5.84 4.80 3.89; Rh 2.67 -4.62 -6.64; Rh 5.41 -0.01 -6.64; Ta 0.82 -3.34 8.00; Ta -3.30 0.96 8.00; Ta 2.48 2.38 8.00; Rh -6.72 3.88 -4.44; Rh -0.12 -1.55 -8.82; Rh -1.28 0.88 -8.82; Rh 1.40 0.67 -8.82; N 5.38 -3.10 6.61; N -2.91 5.50 6.61; Ta -4.13 -1.91 8.00; Ta 0.41 4.53 8.00; Ta 3.72 -2.62 8.00; Ta -2.49 3.82 8.00; Rh -2.71 -1.52 -8.94; Rh 0.03 3.11 -8.94; Rh 2.67 -1.58 -8.94; N -6.60 1.91 6.58; N -1.65 0.48 9.42; N 0.41 -1.67 9.42; N 1.24 1.19 9.42; Rh -3.94 0.84 -8.81; Rh 1.25 -3.83 -8.81; Rh 2.70 3.00 -8.81; Rh 5.36 -4.67 -6.67; Rh -1.44 -3.93 -8.81; Rh -2.68 3.21 -8.81; Rh 4.12 0.72 -8.81; Rh 6.74 -2.34 -6.67; N -5.79 4.77 6.58; N -2.47 -2.39 9.40; N 3.31 -0.94 9.40; N -0.83 3.34 9.40; Ta -6.19 0.24 8.00; Ta -5.37 3.10 8.00; Ta -7.44 5.23 5.12; N -4.53 -0.23 9.39; Rh 4.00 -3.81 -8.86; N -3.73 2.64 9.41; Rh 5.45 -1.56 -8.86; Rh -5.37 3.10 -8.77; N -1.23 -1.24 -10.60; N 1.69 -0.45 -10.60; N -0.46 1.69 -10.60; Ta -1.23 -1.20 10.91; Ta -0.42 1.66 10.91; Ta 1.65 -0.47 10.91; N 5.38 -3.10 9.39; N -3.36 0.94 -10.70; N 0.86 -3.38 -10.70; N 2.50 2.44 -10.70; N -2.91 5.50 9.39; Ta -3.30 0.97 10.89; Rh 8.04 -4.68 -6.64; N 3.70 -2.62 -10.60; N 4.51 0.28 -10.70; N -8.68 4.04 6.60; N -6.60 1.91 9.41; Rh 6.68 -3.94 -8.86; Ta -4.12 -1.91 10.88; Ta 0.40 4.52 10.88; Ta 3.72 -2.61 10.88; Ta -2.50 3.83 10.88; N -5.79 4.77 9.41; Ta -7.44 5.24 8.00; N 2.88 -5.54 -10.70; N -5.37 3.10 -10.73; Ta -6.18 0.25 10.88; Ta -5.37 3.10 10.93; N 6.63 -1.89 -10.60; N 5.80 -4.80 -10.60; Ta -4.56 5.97 10.89; N -8.68 4.04 9.39; Ta -8.26 2.37 10.89; Ta -7.44 5.23 10.88; N 8.74 -4.05 -10.70"}, "run_times": ["relaxations with the learned potential PET-MAD, which propose the guest's sites, 3 runs (108 to 187 atoms): 104 to 296 s each on 16 vCPUs (AMD EPYC).", "r²SCAN relaxation, 4 runs (108 to 109 atoms): 135 to 565 s each on 8 vCPUs (AMD EPYC).", "r²SCAN single point, with a search for lower electronic states, in the DFT code, 3 runs (108 to 187 atoms): 35 to 323 s each on one H200.", "r²SCAN single point, with a search for lower electronic states, in the DFT code, 5 runs (108 to 187 atoms): 290 to 3,171 s each on 16 vCPUs (AMD EPYC, Intel Xeon).", "PBEsol stresses of the perfect crystal, for its lattice, in the DFT code (1 atoms): 6 s on 16 vCPUs (AMD EPYC).", "PBEsol single point, with a search for lower electronic states, in the DFT code (108 atoms): 209 s on 16 vCPUs (Intel Xeon).", "PBEsol single point, with a search for lower electronic states, in the DFT code, 4 runs (108 to 188 atoms): 25 to 94 s each on one H100.", "RPBE stresses of the perfect crystal, for its lattice, in the DFT code (1 atoms): 5 s on 16 vCPUs (AMD EPYC).", "RPBE single point, with a search for lower electronic states, in the DFT code (108 atoms): 642 s on 16 vCPUs (Intel Xeon).", "RPBE single point, with a search for lower electronic states, in the DFT code, 3 runs (108 to 187 atoms): 24 to 98 s each on one H200.", "r²SCAN relaxation, 9 runs (187 atoms): 345 to 1,426 s each on 16 vCPUs (AMD EPYC, AMD EPYC 9755, Intel Xeon).", "r²SCAN single point, with a search for lower electronic states, in the DFT code, in which at least one calculation stopped for want of memory, 3 runs (187 atoms): 115 to 3,490 s each on 16 vCPUs (AMD EPYC, Intel Xeon).", "r²SCAN single point, with a search for lower electronic states, in the DFT code, 2 runs (187 atoms): 1,636 to 1,755 s each on 32 vCPUs (AMD EPYC).", "PBEsol single point, with a search for lower electronic states, in the DFT code, 2 runs (187 atoms): 56 to 89 s each on one H200.", "RPBE single point, with a search for lower electronic states, in the DFT code, in which at least one calculation stopped for want of memory: 142 s on 16 vCPUs (Intel Xeon 6975P-C).", "RPBE single point, with a search for lower electronic states, in the DFT code, 3 runs (187 to 188 atoms): 81 to 104 s each on one H100.", "r²SCAN relaxation (187 atoms): 23 s on one H200.", "r²SCAN relaxation, 3 runs (187 to 188 atoms): 22 to 30 s each on one H100.", "r²SCAN single point, with a search for lower electronic states, in the DFT code, 2 runs (187 to 188 atoms): 267 to 786 s each on one H100."]}